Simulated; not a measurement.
{"formula": "SrBiO2Cl", "space_group": "Cmcm", "property": "electronic permittivity and Born charges", "method": {"name": "HSE06 perturbation theory, with the ions held, on the structure from r²SCAN", "program": "dft", "known_error": "In our tests of HSE06 on 19 crystals without moments, the electronic permittivity was typically 2% from the measured one, and at worst 35% too low."}, "notes": ["The indices and the reflectance, at normal incidence, hold well below the gap and above the vibrations, and the polarisability is by Clausius and Mossotti's relation. A single permittivity is a mean over directions, and the single index and the reflectance follow from the mean electronic permittivity. The principal indices are listed lowest first, and the birefringence is their spread.", "Tensors have x along a and y in the plane of a and b, and a Born tensor is that of the atom at its site's listed position, with a row for each direction of the field.", "The structure's stability wasn't tested in HSE06.", "The values leave out spin–orbit coupling.", "The remaining notes are on the crystal's structure and ground state.", "With spin–orbit coupling a gap in r²SCAN is usually too narrow, so it needn't be nearer the real one than the gap without."], "values": {"electronic_permittivity": 3.77, "refractive_index": 1.94, "principal_refractive_indices": [1.875, 1.912, 2.032], "birefringence": 0.157, "reflectance_below_the_gap": 0.102, "electronic_polarisability_Å3_per_formula_unit": 11.5, "electronic_permittivity_tensor": [[3.65, 0, 0], [0, 3.52, 0], [0, 0, 4.13]], "born_charges_e": [{"site": "Sr", "mean": 2.66, "tensor": [[3.08, 0, 0], [0, 2.44, 0], [0, 0, 2.48]]}, {"site": "Bi", "mean": 3.47, "tensor": [[3.02, 0, 0], [0, 2.5, 0], [0, 0, 4.91]]}, {"site": "O", "mean": -2.32, "tensor": [[-2.3, 0, 0], [0, -1.75, 0.35], [0, 1.04, -2.92]]}, {"site": "Cl", "mean": -1.49, "tensor": [[-1.5, 0, 0], [0, -1.43, 0], [0, 0, -1.54]]}]}, "structure": {"cell": {"a": 5.734, "b": 12.461, "c": 5.612}, "sites": [["Sr", "4c", 0, 0.1096, 0.25], ["Bi", "4c", 0, 0.4182, 0.25], ["O", "8e", 0.267, 0, 0], ["Cl", "4c", 0, 0.7556, 0.25]], "relaxed_in": "r²SCAN", "starting_structure": "a calculated one from the Materials Project"}, "ground_state": {"method": "r²SCAN", "program": "dft", "energy_above_hull_meV_per_atom": 0, "magnetic_order": "none"}, "notes_on_the_results": {"notes": ["The remaining notes are on the crystal's structure and ground state.", "Without spin–orbit coupling, a wide gap in r²SCAN of an oxide of Bi is typically within about 10% of the measured edge of absorption."]}, "run_times": {"this_property": ["HSE06 single point (10 atoms, 16 k-points): 10 s on 16 vCPUs (Intel Xeon).", "HSE06 DFPT permittivity and Born charges with their ground state (10 atoms, 16 k-points, further k-points of its own for the field's response): 51 s on 16 vCPUs (AMD EPYC).", "Together these used 16 vCPU-minutes."]}}